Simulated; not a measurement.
{"formula": "BaRuIrO6", "space_group": "P312", "property": "Bader charges", "method": {"name": "r²SCAN, with Bader's analysis of the density", "program": "our DFT code", "known_error": "In our tests on over 100 crystals, our DFT code's and VASP's mean charges of an element differed by 0.01 e in the median, and by about 0.3 e at most, in perchlorates, where our DFT code's match a calculation with all the electrons."}, "notes": ["A Bader charge is not an oxidation state: in a salt it's usually smaller, and in an alloy it also counts how the atoms share the space.", "Our own script averages the atoms' charges, and gives any maximum of the density on a bond between two like atoms of a non-metal or metalloid to those atoms.", "The values leave out spin–orbit coupling.", "The remaining notes are on the crystal's structure and ground state.", "The ground state's two gaps alone don't show whether spin–orbit coupling has inverted the bands.", "With spin–orbit coupling a gap in r²SCAN is usually too narrow, unless the bands are inverted, so it needn't be nearer the real one than the gap without.", "The magnetic orders were compared without spin–orbit coupling, which is strong on Ru and Ir, and can change which is lowest.", "r²SCAN can choose the wrong magnetic order, or give one to a crystal that really has none."], "caution": "The crystal's structure or ground state is in some doubt; see the notes after the results.", "values": {"mean_charges_e": {"Ba": 1.71, "Ru": 2.09, "Ir": 2.04, "O": -0.97}, "mean_basin_volumes_Å3": {"Ba": 25.7, "Ru": 10.1, "Ir": 11.8, "O": 14.6}}, "structure": {"cell": {"a": 5.289, "c": 5.586}, "sites": [["Ba", "1a", 0, 0, 0], ["Ru", "1d", "1/3", "2/3", 0.5], ["Ir", "1f", "2/3", "1/3", 0.5], ["O", "6l", 0.0018, 0.3897, 0.6896]], "relaxed_in": "r²SCAN", "starting_structure": "a calculated one from the Alexandria database"}, "ground_state": {"method": "r²SCAN", "program": "our DFT code", "energy_above_hull_meV_per_atom": 14, "magnetic_order": "antiferromagnetic"}, "notes_on_the_results": {"notes": ["The remaining notes are on the crystal's structure and ground state.", "Without a U, the gap in r²SCAN of a compound with moments on an open d shell can be several times too narrow."]}, "run_times": {"this_property": ["Our DFT code, r²SCAN single point with Bader charges (18 atoms, 196 k-points, spin-polarised): 22 s on 16 vCPUs (AMD EPYC)."]}}